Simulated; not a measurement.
{"formula": "AgMnPO4", "space_group": "P-1", "property": "refractive index and optical absorption", "method": {"name": "r²SCAN+U by independent particles, moved to HSE06's gap, without excitons, local fields, phonons or spin–orbit coupling", "program": "dft", "known_error": "We have no test on magnets, and in our tests on 54 other crystals with direct gaps over 1.2 eV, it missed the refractive index measured below the gap by 3% on average."}, "notes": ["In a magnet one shift for all transitions is crude, and those within an ion's own shell, which colour many such crystals, are missing.", "The onsets share the error of HSE06's gap. In our tests on eight chalcogenides of divalent manganese, HSE06 missed the measured gap by 0.3 eV on average, and was about 1 eV too narrow in the one oxide.", "The remaining notes are on the crystal's structure and ground state.", "In our tests on oxides, the gap in r²SCAN with a U missed measured ones by 0.5 eV on average, and was about as often too wide as too narrow.", "r²SCAN+U can choose the wrong magnetic order, or give one to a crystal that really has none."], "structure": {"cell": {"a": 5.73, "b": 6.645, "c": 9.69, "alpha": 74.33, "beta": 80.47, "gamma": 77.67}, "sites": [["Ag", "2i", 0.1748, 0.4772, 0.2587], ["Ag", "2i", 0.3066, 0.6247, 0.6224], ["Mn", "2i", 0.2182, 0.8313, 0.9286], ["Mn", "2i", 0.339, 0.9341, 0.288], ["P", "2i", 0.1865, 0.1503, 0.5881], ["P", "2i", 0.3113, 0.2907, 0.9632], ["O", "2i", 0.0742, 0.7365, 0.3764], ["O", "2i", 0.1301, 0.1627, 0.9421], ["O", "2i", 0.2193, 0.1229, 0.4343], ["O", "2i", 0.2275, 0.5272, 0.904], ["O", "2i", 0.2327, 0.9326, 0.6988], ["O", "2i", 0.3455, 0.2357, 0.1265], ["O", "2i", 0.372, 0.2807, 0.6036], ["O", "2i", 0.4343, 0.7825, 0.1112]], "relaxed_in": "r²SCAN+U (U = 1.7 eV on Mn)", "starting_structure": "a calculated one from the Materials Project"}, "values": {"refractive_index_at_long_wavelengths": 1.81, "electronic_permittivity": 3.27, "refractive_index_at_589_nm": 1.84, "refractive_index_at_589_nm_by_polarisation": {"at 15° from c": 1.83, "at 36° from b": 1.83, "at 12° from a": 1.85}, "birefringence_at_long_wavelengths": 0.016, "birefringence_at_589_nm": 0.018, "abbe_number": 43, "onset_of_direct_absorption_at_1_per_μm_eV": 4.14, "onset_above_band_gap_eV": 0.85, "onset_of_direct_absorption_at_10_per_μm_eV": 6.05, "direct_absorption_at_589_nm_per_μm": 0, "efficiency_of_an_ideal_solar_cell_0.5_μm_thick_by_direct_absorption_percent": 0.2}, "ground_state": {"method": "r²SCAN+U", "program": "dft", "energy_above_hull_meV_per_atom": 0, "magnetic_order": "antiferromagnetic"}, "notes_on_the_results": {"notes": ["Every transition is moved up by 1.15 eV, which makes the least direct gap 3.32 eV, as in HSE06. The band gap in HSE06 is 3.30 eV, and without phonons nothing is absorbed between the two.", "The transition across r²SCAN+U's least direct gap is forbidden or nearly so: its Kane energy 2|p|²/m is under 0.01 eV. No transition at that point up to 3.0 eV higher has a mean Kane energy of 1 eV.", "Direct absorption that is under 1 per μm, but can still matter in a thick piece, begins at the least direct gap of 3.32 eV.", "Some polarisation reaches 1 per μm at 3.95 eV, and at 4.59 eV all of them do, a spread of 0.64 eV. The first polarisation lies at 46° from b and the last at 28° from b, 72° apart."]}, "run_times": {"this_property": ["HSE06 single point with band energies (56 atoms, 12 k-points, bands at 4 k-points, spin-polarised): 1.9 min on 32 vCPUs (AMD EPYC).", "r²SCAN+U single point with independent-particle optics (56 atoms, 72 k-points, 194 empty bands, spin-polarised): 55 min on 32 vCPUs (AMD EPYC).", "r²SCAN+U single point with independent-particle optics (56 atoms, 72 k-points, 1 k-point for the optics, 116 empty bands, spin-polarised): 6.8 min on 16 vCPUs (AMD EPYC).", "Together these used 32 vCPU-hours."]}}